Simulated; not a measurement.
{"formula": "MgZr3N", "space_group": "Pm-3m", "property": "plasma frequency and Fermi velocity", "method": {"name": "r²SCAN", "program": "The DFT code and BoltzTraP2 26.3.1", "known_error": "In our tests on 28 metals, its plasma frequencies missed the measured ones by 13% in the median and were mostly too high, most of all in the magnets Fe and FeSn, at 1.7 and 2.6 times the measured."}, "notes": ["BoltzTraP2 interpolated the bands from 110 irreducible k-points. The sums over the Fermi surface are at 300 K, without spin–orbit coupling. The plasma frequency is Drude's, unscreened. All electrons are taken to have one mean free path λ, which isn't calculated. Correlations that make electrons heavier are left out."], "values": {"plasma_frequency_eV": 3.73, "rms_fermi_velocity_1e5_m_per_s": 4.64, "resistivity_times_mean_free_path_1e-16_ohm_m2": 16.6}, "structure": {"cell": {"a": 4.518}, "sites": [["Mg", "1a", 0, 0, 0], ["Zr", "3c", 0, 0.5, 0.5], ["N", "1b", 0.5, 0.5, 0.5]], "relaxed_in": "r²SCAN", "starting_structure": "a calculated one, made by putting other elements into a structure from the Materials Project or the Crystallography Open Database and relaxing it with the learned potential PET-OMat"}, "ground_state": {"method": "r²SCAN", "program": "dft", "energy_above_hull_meV_per_atom": 34, "magnetic_order": "none"}, "notes_on_the_results": {"notes": ["On their own k-mesh, these sums have 0.45 states per eV and atom at the Fermi level."]}, "run_times": {"this_property": ["r²SCAN single point with band energies, 3 runs (5 atoms, 500 k-points): from 7 s (bands at 44 k-points) to 16 s (bands at 320 k-points) on 4 vCPUs (AMD EPYC), summing to 32 s.", "BoltzTraP2, band interpolation and Boltzmann transport, 2 runs (5 atoms): 4 s (7 bands, 44 irreducible k-points) and 4 s (5 bands, 110 irreducible k-points) on 4 vCPUs (AMD EPYC).", "Together these used 2.7 vCPU-minutes."]}}